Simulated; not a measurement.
{"formula": "Ca3Hf2ZrP6", "space_group": "C2/m", "property": "Bader charges", "method": {"name": "r²SCAN, with Bader's analysis of the density", "program": "our DFT code", "known_error": "In our tests on over 100 crystals, our DFT code's and VASP's mean charges of an element differed by 0.01 e in the median, and by about 0.3 e at most, in perchlorates, where our DFT code's match a calculation with all the electrons."}, "notes": ["A Bader charge is not an oxidation state: in a salt it's usually smaller, and in an alloy it also counts how the atoms share the space.", "Our own script averages the atoms' charges, and gives any maximum of the density on a bond between two like atoms of a non-metal or metalloid to those atoms.", "Electrons between the atoms, as in an electride, count as an atom's unless the density has a maximum there.", "The values leave out spin–orbit coupling."], "values": {"mean_charges_e": {"Ca": 1.42, "Hf": 1.98, "Zr": 1.93, "P": -1.69}, "mean_basin_volumes_Å3": {"Ca": 13.2, "Hf": 13.4, "Zr": 13.6, "P": 28.8}}, "structure": {"cell": {"a": 6.655, "b": 11.525, "c": 6.954, "beta": 108.6}, "sites": [["Ca", "2a", 0, 0, 0], ["Ca", "4g", 0, 0.3341, 0], ["Hf", "4h", 0, 0.1668, 0.5], ["Zr", "2d", 0, 0.5, 0.5], ["P", "4i", 0.2385, 0, 0.7224], ["P", "8j", 0.2422, 0.3322, 0.7227]], "relaxed_in": "r²SCAN", "starting_structure": "a calculated one from the Alexandria database"}, "ground_state": {"method": "r²SCAN", "program": "our DFT code", "energy_above_hull_meV_per_atom": 0, "magnetic_order": "none"}, "run_times": {"this_property": ["Our DFT code, r²SCAN single point with Bader charges (12 atoms, 448 k-points): 20 s on 16 vCPUs (AMD EPYC)."]}}